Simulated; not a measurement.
{"formula": "Ca3Al2Ge4", "space_group": "C2/m", "property": "orbital make-up of the electronic states", "method": {"name": "r²SCAN, with Löwdin's projections of the states", "program": "our DFT code", "known_error": "In our tests on 61 crystals, our DFT code and VASP agreed within 0.05 eV on a centre and 1 point on a share nine times in ten, but another choice of orbitals often changes a share by 10 to 60% of itself, and typically moves a centre by 0.1 eV, or by 0.3 for an early metal's d and 0.7 for a metal's p."}, "notes": ["Our DFT code projects the states on free atoms' orbitals, made orthogonal by Löwdin's method, and our own script averages over energy, so counts and shares are approximate.", "A shell's centre is the mean energy of the middle 80% of its filled states, over all its element's atoms, and its marks are the means around their 10% and 90% points. Its count includes its share of the bonds, so a formally empty shell has one too.", "Energies are from the Fermi level, and states are counted down to −17 eV. A shell may have gaps between its marks, so its centre is a mean and needn't be a level. Weight in a distant band can pull a mark far out, and the centre too.", "Densities of states are of both spins, and are converged to about 5%, except beside narrow peaks and in dips. Those at the Fermi level are averaged over about 0.1 eV, so beside a steep edge they take in its tail.", "The rest of the states lies in shells that aren't named, such as most elements' outer s, or in no orbital, as between the atoms. Most metals' empty p shells aren't projected on, so their neighbours' counts and shares take in part of that weight.", "The empty d shell of Ca is projected on for the shares, and not for the counts.", "The d shell of Ca is wide enough to take in part of the neighbours' states, so its weight at the Fermi level can be too high."], "structure": {"cell": {"a": 15.934, "b": 4.064, "c": 7.01, "beta": 112.8}, "sites": [["Ca", "2a", 0, 0, 0], ["Ca", "4i", 0.1421, 0, 0.5656], ["Al", "4i", 0.3244, 0, 0.0372], ["Ge", "4i", 0.2045, 0, 0.2023], ["Ge", "4i", 0.4901, 0, 0.3202]], "relaxed_in": "r²SCAN", "starting_structure": "a calculated one from the Alexandria database"}, "values": {"filled_shells": {"Al 3p": {"electrons_per_atom": 2.1, "centre_eV": -4.06, "lower_mark_eV": -9.1, "upper_mark_eV": -1.1}, "Ge 4s": {"electrons_per_atom": 1.5, "centre_eV": -7.99, "lower_mark_eV": -10.0, "upper_mark_eV": -3.3}, "Ge 4p": {"electrons_per_atom": 3.5, "centre_eV": -2.02, "lower_mark_eV": -4.9, "upper_mark_eV": -0.4}}, "states_at_the_fermi_level_per_eV_per_atom": 0.36, "mean_states_per_eV_per_atom_in_ranges_from_the_fermi_level": {"−1.5 to 0 eV": 0.55, "−0.3 to 0 eV": 0.47, "0 to 0.3 eV": 0.31, "0 to 1.5 eV": 0.18}, "shares_at_the_fermi_level_percent": {"Ge 4p": 67, "Ca 3d": 20, "Al 3p": 7, "Ge 4s": 2, "the rest": 5}, "states_at_the_fermi_level_per_eV_per_atom_of_its_element": {"Ca 3d": 0.21, "Al 3p": 0.11, "Ge 4s": 0.013, "Ge 4p": 0.54}}, "ground_state": {"method": "r²SCAN", "program": "our DFT code", "energy_above_hull_meV_per_atom": 63, "magnetic_order": "none"}, "notes_on_the_results": {"notes": ["Within 1.5 eV of the Fermi level the density of states, per eV and atom and averaged over about 0.1 eV, is highest (0.62) at −1.15 eV. It stays above half of that from −2.98 to +0.13 eV, which reaches beyond those 1.5 eV. Within 1.5 eV of the Fermi level it is lowest (0.099) at +1.20 eV.", "The remaining notes are on the crystal's structure and ground state.", "Another structure of this formula, one built by analogy with a form of Sr₃Al₂Ge₄, in space group C2/m too but with its atoms arranged differently, lies 35 meV per atom below the crystal."]}, "run_times": {"this_property": ["Our DFT code, r²SCAN single point with density of states, 2 runs (9 atoms, 486 k-points, 2,890-point k-mesh for the density of states): 49 to 54 s each on 16 vCPUs (AMD EPYC).", "Of these, the runs added for the analysis of the shells (methods run: r²SCAN) used 13 vCPU-minutes.", "Of these, the runs added for the analysis of the Fermi level (methods run: r²SCAN) used 14 vCPU-minutes.", "A calculation may also rest on runs that weren't added for it."]}}